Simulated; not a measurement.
{"case": "F as an interstitial at the interface of C54-TiSi₂(311) on Si(111)", "method": "The results below are calculated by density functional theory, and not measured. Each follows the name of its functional. The learned potential PET-MAD relaxed 349 starting structures. From its lowest, the roomiest holes, forms found in other regions and displacements of the best, r²SCAN in our DFT code (PAW, 500 eV, Gaussian smearing of 0.1 eV) relaxed 38 to 0.02 eV/Å on a shifted 3×2 k-mesh, and gave the listed sites' values on 6×4. The slab has a dipole correction. Its two ends are held, at the distance that PET-MAD's relaxation or else the clean cell gave, unless r²SCAN's stress across it was over 0.3 GPa and so reset that. HSE06, also in our DFT code, ran on the whole cell at r²SCAN's structures. Its value is its difference from r²SCAN on 4×3, added to r²SCAN's. Taking that on 3×2 instead moves the energies and shifts that are given by up to 0.02 eV. For 4 of HSE06's sites our DFT code warned that a state with a gap or unpaired electrons might lie lower, which wasn't pursued. Band edges are the bulk crystal's in the same functional, placed in the cell by the potential at its atoms. For the lower density, only each region's lowest site, and any undistorted rival of a distorted one, were relaxed again by r²SCAN in a wider cell, with spin where they had it and values on 2×3. The meshes leave a change of under about 0.03 eV between the densities unresolved. A site has spin only where a moment is given. Nothing has spin–orbit coupling.", "check_against_measurements": "This method failed its check against measurements: r²SCAN missed 14 segregation and partition energies at silicides and germanides by 0.46 eV (root mean square), against 0.28 eV for guessing zero, though nearly all of those rest on one study each and about half weren't at equilibrium. Its shifts at the lowest site missed 22 measured changes in the effective barrier, mostly at unknown densities of dopant, by 0.26 eV, against 0.29 eV for guessing no change, and had the right sign for only 11 of the 15 that were 0.1 eV or more. No measurement tested the segregation energy from the semiconductor's interior, which site is lowest, the barriers themselves, or any value in HSE06 or at the lower density.", "numerical_checks": "In 24 cases at contacts, r²SCAN single points in VASP came within 0.08 eV of our DFT code's for one segregation energy each and any shift, and a finer k-mesh moved those by up to 0.04 eV. A longer search found no lower site for that energy but for a form of Se in Si that only a dense sheet can take. A slab thinner by a fifth moved four dopants' energies at one contact by up to 0.07 eV from the semiconductor's interior and 0.13 eV from the metal's.", "limits": "This is one ordered interface at 0 K, with one dopant atom in each cell. It has no steps, dislocations, vacancies, clusters or second phases, which can dominate a real sample, and nothing tests whether so much of the dopant would dissolve.", "interface": "Calculated figures here are r²SCAN's, unless another method is named. C54-TiSi₂ (space group Fddd, with a = 8.23, b = 4.78 and c = 8.52 Å before straining) is laid with its (311) face on Si(111), and its [−1 2 1] direction along the semiconductor's [1 0 −1]. The semiconductor has r²SCAN's own lattice, and the contact is strained to fit it, by +1.2% along that direction and +4.1% across it, with a shear strain of 0.7%. That leaves it under a mean tension of 6.1 GPa, which a relaxed film lacks. That stress lowers a dopant's energy inside the contact by about 0.19 eV for each 5 Å³ that it adds, and does the opposite for one that shrinks the crystal. This orientation was picked because it fits a small cell, and needn't be the one in which a real film grows. The Si ends in a plane of 6 Si. The next plane has 8 Si and 4 Ti, and the one over it 8 Si and 4 Ti. The bonds from the semiconductor to the contact, up to 1.2 times the sum of the covalent radii, are 10 Si–Ti of 2.58 to 3.19 Å and 5 Si–Si of 2.35 to 2.54 Å. The slab has 29 Å of the semiconductor under 14 Å of the contact. The contact's far face is held on the strained crystal's sites, and is bare. Hydrogen closes every bond of the semiconductor's far face. The learned potential PET-MAD searched over where each crystal ends and how the two lie, with single atoms of Ti and Si added or removed, and r²SCAN relaxed 10 of its lowest structures. The lowest of those was taken. Short anneals with that potential then found no lower arrangement of the same atoms. The search may have missed a lower structure, and kept only abrupt ones, so any mixing or further reaction of the two crystals is left out. The structure wasn't compared with a measured one.", "definitions": "The segregation energy is that of the cell with F on the lowest site found at the interface, less that with it on the lowest found in one side's interior, both as an interstitial. It is negative where the dopant prefers the interface, which reaches from about 3.1 Å under the boundary to 4.5 Å over it. The boundary is the height at which Si, below, meets C54-TiSi₂. The energies in sites count from that lowest site at the interface. Every cell is neutral and has one dopant, so in an interior too the dopants form a sheet. Its carriers can pass to the other side, 1 to 2 nm away, so that reference isn't a bulk crystal's at a set Fermi level. The shift is the doped cell's barrier for electrons less the clean cell's, from the electrostatic potential at the deep atoms of each side, so that it includes any band bending in the first 1 to 2 nm. The barrier for holes changes by as much the other way. A barrier lies between the Fermi level and a band edge of bulk Si, and is negative where the Fermi level is in that band. F was also tried in place of Si or Ti, with DFT only where the potential put that near the lowest. Sites that replace different atoms are compared at the chemical potentials that the crystals Si and TiSi₂ set.", "warnings": ["In r²SCAN the fit leaves C54-TiSi₂ under a mean tension of 6.1 GPa, which can move a misfitting dopant's energy there by tenths of an eV from a relaxed film's.", "Some of these results are doubtful; see the notes after them."], "dopant_density_in_1e14_per_cm2": 1.3, "segregation_energy_eV": {"from the interior of Si": {"r2SCAN": -1.37, "HSE06": -1.38}, "from the interior of C54-TiSi₂": {"r2SCAN": -2.09, "HSE06": -2.26}}, "electron_barrier_shift_eV": {"r2SCAN": 0.01, "HSE06": 0.01}, "lowest_site_at_the_interface": {"relaxed_in": "r2SCAN", "place": "the interface", "sort": "as an interstitial", "height_over_the_boundary_A": -2.1, "neighbours": "1 Si at 1.65 Å", "largest_move_of_another_atom_A": 0.6}, "partition_energy_eV": {"inside C54-TiSi₂ less inside Si": {"r2SCAN": 0.72, "HSE06": 0.89}}, "barriers_eV": {"r2SCAN": {"clean": {"for electrons": 0.29, "for holes": 0.49}, "doped": {"for electrons": 0.3, "for holes": 0.48}}, "HSE06": {"clean": {"for electrons": 0.42, "for holes": 0.73}, "doped": {"for electrons": 0.43, "for holes": 0.72}}}, "at_a_lower_density_in_r2SCAN": {"dopant_density_in_1e14_per_cm2": 0.43, "segregation_energy_eV": {"from the interior of Si": -1.36, "from the interior of C54-TiSi₂": -2.06}, "electron_barrier_shift_eV": 0.0, "neighbours_at_the_interface": "1 Si at 1.66 Å"}, "over_all_sorts_of_site_in_r2SCAN": {"lowest_sort": {"at the interface": "in place of Si", "inside Si": "as an interstitial", "inside C54-TiSi₂": "in place of Si"}, "segregation_energy_eV": {"from the interior of Si": -1.5, "from the interior of C54-TiSi₂": -2.07}, "electron_barrier_shift_eV": -0.14}, "sites": [{"relaxed_in": "r2SCAN", "place": "the interior of Si", "sort": "as an interstitial", "height_over_the_boundary_A": -15.7, "neighbours": "2 Si at 1.75 to 1.76 Å", "counts_as_the_interface": false, "energy_eV": {"r2SCAN": 1.37, "HSE06": 1.38}, "raises_the_upper_ends_levels_against_the_lowers_by_eV": {"r2SCAN": 0.35}}, {"relaxed_in": "r2SCAN", "place": "the interior of Si", "sort": "as an interstitial", "height_over_the_boundary_A": -14.4, "neighbours": "2 Si at 1.75 to 1.77 Å", "counts_as_the_interface": false, "energy_eV": {"r2SCAN": 1.5}, "raises_the_upper_ends_levels_against_the_lowers_by_eV": {"r2SCAN": 0.34}}, {"relaxed_in": "r2SCAN", "place": "the interface", "sort": "as an interstitial", "height_over_the_boundary_A": -3.0, "neighbours": "1 Si at 1.63 Å", "largest_move_of_another_atom_A": 1.3, "counts_as_the_interface": true, "energy_eV": {"r2SCAN": 0.15, "HSE06": 0.06}, "electron_barrier_shift_eV": {"r2SCAN": -0.11, "HSE06": -0.14}}, {"relaxed_in": "r2SCAN", "place": "the second atomic layer of Si", "sort": "in place of Si", "height_over_the_boundary_A": -2.7, "neighbours": "1 Si at 1.63 Å", "replaces_atom": 117, "moved_off_that_site_A": 1.0, "counts_as_the_interface": true, "energy_eV": {"r2SCAN": -0.13, "HSE06": -0.17}, "electron_barrier_shift_eV": {"r2SCAN": -0.14, "HSE06": -0.17}}, {"relaxed_in": "r2SCAN", "place": "the interface", "sort": "as an interstitial", "height_over_the_boundary_A": -2.2, "neighbours": "1 Si at 1.66 Å", "counts_as_the_interface": true, "energy_eV": {"r2SCAN": 0.35}, "electron_barrier_shift_eV": {"r2SCAN": 0.05}}, {"relaxed_in": "r2SCAN", "place": "the interface", "sort": "as an interstitial", "height_over_the_boundary_A": -2.1, "neighbours": "1 Si at 1.65 Å", "largest_move_of_another_atom_A": 0.6, "counts_as_the_interface": true, "energy_eV": {"r2SCAN": 0.0, "HSE06": 0.0}, "electron_barrier_shift_eV": {"r2SCAN": 0.01, "HSE06": 0.01}}, {"relaxed_in": "r2SCAN", "place": "the interface", "sort": "as an interstitial", "height_over_the_boundary_A": -0.1, "neighbours": "1 Si at 1.65 Å", "counts_as_the_interface": true, "energy_eV": {"r2SCAN": 0.33}, "electron_barrier_shift_eV": {"r2SCAN": 0.06}}, {"relaxed_in": "r2SCAN", "place": "the interior of C54-TiSi₂", "sort": "in place of Si", "height_over_the_boundary_A": 8.3, "neighbours": "2 Ti at 2.01 to 2.22 Å", "replaces_atom": 190, "moved_off_that_site_A": 0.6, "counts_as_the_interface": false, "energy_eV": {"r2SCAN": 1.93}}, {"relaxed_in": "r2SCAN", "place": "the interior of C54-TiSi₂", "sort": "as an interstitial", "height_over_the_boundary_A": 10.2, "neighbours": "1 Si at 1.74 Å and 2 Ti at 2.27 to 2.39 Å", "largest_move_of_another_atom_A": 0.9, "counts_as_the_interface": false, "energy_eV": {"r2SCAN": 2.13}}, {"relaxed_in": "r2SCAN", "place": "the interior of C54-TiSi₂", "sort": "as an interstitial", "height_over_the_boundary_A": 10.5, "neighbours": "1 Si at 1.76 Å and 2 Ti at 2.00 to 2.12 Å", "largest_move_of_another_atom_A": 0.8, "counts_as_the_interface": false, "energy_eV": {"r2SCAN": 2.09, "HSE06": 2.26}}], "change_in_an_electrons_potential_energy": {"about": "In r²SCAN, with the dopant on that lowest site: the median over the other atoms in slices of 4 Å, against the deep atoms of Si.", "height_over_the_boundary_A": [-30, -27, -23, -18, -14, -10, -6, -1, 2, 6, 9, 14], "eV": [0.0, 0.0, 0.0, 0.0, 0.0, -0.01, -0.02, -0.01, 0.01, -0.01, -0.01, -0.01]}, "structures": {"about": "Cartesian positions in Å, both relaxed in r²SCAN. The doped one has the lowest site at the interface, and began from PET-MAD's relaxed structure. Atoms count from 1.", "cell": [[-7.6993, 0.0, 0.0], [1.9248, -10.0016, 0.0], [0.0, 0.0, 59.6042]], "boundary_z": 38.16, "held_atoms": [1, 2, 8, 9, 15, 16, 22, 23, 29, 30, 36, 37, 43, 44, 45, 46, 47, 48, 181, 182, 183, 184, 185, 186, 205, 206, 207, 208, 209, 210], "clean": ["Si -0.005 -6.665 7.995", "Si -5.780 -5.554 8.754", "Si -5.777 -5.553 11.109", "Si -3.852 -4.442 11.896", "Si -3.850 -4.442 14.253", "Si -1.925 -3.331 15.039", "Si -1.923 -3.331 17.396", "Si -1.930 -3.331 7.995", "Si -0.005 -2.219 8.755", "Si -0.002 -2.219 11.110", "Si -5.777 -1.108 11.897", "Si -5.774 -1.108 14.254", "Si -1.925 -9.999 15.041", "Si -1.922 -9.998 17.399", "Si -3.855 -6.665 7.995", "Si -1.930 -5.553 8.755", "Si -1.927 -5.553 11.110", "Si -0.002 -4.443 11.897", "Si 0.000 -4.442 14.254", "Si -5.774 -3.331 15.040", "Si -5.772 -3.331 17.397", "Si -5.780 -3.331 7.995", "Si -3.855 -2.220 8.755", "Si -3.852 -2.219 11.110", "Si -1.927 -1.108 11.897", "Si -1.925 -1.108 14.254", "Si 1.925 -9.999 15.040", "Si 1.927 -9.998 17.398", "Si 1.920 -9.999 7.996", "Si -3.855 -8.887 8.755", "Si -3.852 -8.887 11.110", "Si -1.927 -7.776 11.897", "Si -1.925 -7.776 14.254", "Si 0.000 -6.665 15.041", "Si 0.003 -6.665 17.399", "Si -1.930 -9.999 7.996", "Si -0.005 -8.887 8.755", "Si -0.002 -8.887 11.110", "Si -5.777 -7.776 11.897", "Si -5.775 -7.776 14.254", "Si -3.849 -6.665 15.040", "Si -3.847 -6.664 17.398", "H -0.006 -6.665 6.500", "H -1.930 -3.330 6.500", "H -3.855 -6.665 6.500", "H -5.780 -3.330 6.500", "H 1.920 -9.999 6.501", "H -1.930 -9.998 6.501", "Si 0.002 -2.221 18.182", "Si 0.005 -2.221 20.539", "Si -5.770 -1.110 21.323", "Si -5.767 -1.110 23.679", "Si -1.918 -10.000 24.461", "Si -3.841 0.002 26.814", "Si 0.009 -8.898 27.601", "Si 0.013 -8.905 29.954", "Si -5.770 -7.782 30.723", "Si 0.003 -8.887 18.186", "Si 0.005 -8.887 20.544", "Si -5.769 -7.776 21.330", "Si -5.766 -7.776 23.689", "Si -3.843 -6.662 24.479", "Si -3.843 -6.660 26.840", "Si -1.912 -5.556 27.627", "Si -1.909 -5.555 29.989", "Si 0.002 -4.428 30.797", "Si -3.847 -2.221 18.183", "Si -3.844 -2.221 20.540", "Si -1.919 -1.110 21.326", "Si -1.917 -1.111 23.683", "Si 0.009 0.000 24.467", "Si -7.688 -0.001 26.822", "Si -3.839 -8.890 27.604", "Si -3.837 -8.890 29.958", "Si -1.905 -7.797 30.741", "Si -3.847 -8.887 18.184", "Si -3.845 -8.887 20.542", "Si -1.921 -7.775 21.329", "Si -1.920 -7.774 23.686", "Si 0.007 -6.666 24.473", "Si 0.008 -6.667 26.831", "Si -5.773 -5.549 27.622", "Si -5.778 -5.544 29.981", "Si -3.842 -4.434 30.739", "Si -5.771 -5.554 18.186", "Si -5.769 -5.553 20.544", "Si -3.844 -4.442 21.332", "Si -3.841 -4.440 23.691", "Si -1.914 -3.332 24.478", "Si -1.910 -3.331 26.839", "Si 0.013 -2.216 27.630", "Si 0.019 -2.213 29.995", "Si -5.746 -1.100 30.770", "Si -1.922 -5.553 18.185", "Si -1.920 -5.552 20.543", "Si 0.005 -4.442 21.329", "Si 0.008 -4.442 23.688", "Si -5.767 -3.329 24.475", "Si -5.765 -3.327 26.835", "Si -3.836 -2.214 27.612", "Si -3.829 -2.212 29.968", "Si -1.910 -1.112 30.788", "Si -5.774 -7.790 33.065", "Si -3.840 -6.678 33.782", "Si -3.822 -6.613 36.098", "Si -1.895 -5.645 37.032", "Si -0.009 -4.413 33.170", "Si -5.750 -3.319 33.932", "Si -5.720 -3.273 36.301", "Si -3.899 -2.225 37.466", "Si -1.898 -7.793 33.095", "Si 0.013 -6.664 33.854", "Si 0.045 -6.677 36.198", "Si -5.753 -5.545 36.970", "Si -3.858 -4.438 33.085", "Si -1.975 -3.354 33.979", "Si -1.959 -3.311 36.371", "Si 0.027 -2.187 37.013", "Si -5.744 -1.105 33.135", "Si -3.814 -0.003 33.952", "Si -3.743 -0.004 36.336", "Si 0.174 -8.879 37.071", "Si -1.901 -1.131 33.165", "Si -5.744 -9.991 33.901", "Si -5.620 -9.974 36.257", "Si -3.748 -8.755 37.034", "Ti -0.585 -0.309 39.518", "Ti -2.727 -4.400 39.128", "Si -2.671 -1.862 39.653", "Si -5.151 -3.692 39.618", "Si -0.505 -2.902 39.192", "Si -5.870 -1.144 39.292", "Ti -2.636 -8.344 41.699", "Ti -6.647 -2.582 41.297", "Si -4.844 -9.995 41.819", "Si -1.324 -1.669 41.788", "Si -4.409 -0.908 41.263", "Si -0.223 -9.242 41.332", "Ti 1.183 -6.410 44.045", "Ti -2.875 -0.623 43.548", "Si -1.046 -8.055 44.082", "Si -3.338 -9.756 44.017", "Si 1.277 -8.969 43.523", "Si -4.125 -7.315 43.566", "Ti 0.369 -5.284 39.558", "Ti -1.804 -9.588 38.938", "Si -1.866 -6.865 39.484", "Si -4.200 -8.688 39.406", "Si 0.282 -7.881 39.244", "Si -4.886 -6.035 39.141", "Ti -3.541 -3.333 41.757", "Ti -5.676 -7.571 41.178", "Si -5.774 -5.000 41.865", "Si -0.390 -6.683 41.729", "Si -3.433 -5.894 41.279", "Si -1.154 -4.240 41.383", "Ti 0.225 -1.395 44.049", "Ti -1.895 -5.629 43.549", "Si -2.006 -3.050 44.100", "Si -4.299 -4.763 44.017", "Si 0.313 -3.971 43.532", "Si -5.082 -2.299 43.587", "Ti -2.744 -4.474 46.310", "Ti -4.871 -8.693 45.804", "Si -4.969 -6.126 46.361", "Si 0.439 -7.808 46.278", "Si -2.665 -7.044 45.759", "Si -0.352 -5.357 45.844", "Ti -6.671 -2.546 48.572", "Ti -1.094 -6.762 48.063", "Si -1.200 -4.192 48.609", "Si -3.480 -5.863 48.547", "Si -6.568 -5.115 48.041", "Si -4.277 -3.416 48.095", "Ti -2.899 -0.589 50.856", "Ti -5.016 -4.821 50.359", "Si -5.063 -2.253 50.893", "Si 0.284 -3.974 50.809", "Si -2.791 -3.169 50.309", "Si -0.483 -1.494 50.405", "Ti -4.902 -8.685 53.062", "Ti -1.255 -2.908 52.556", "Si -1.350 -0.335 53.104", "Si -3.643 -2.025 53.033", "Si -6.732 -1.256 52.513", "Si -2.514 -9.568 52.584", "Ti -1.781 -9.472 46.307", "Ti -5.828 -3.692 45.814", "Si -5.926 -1.121 46.362", "Si -0.515 -2.813 46.288", "Si -3.613 -2.041 45.768", "Si -1.316 -0.356 45.839", "Ti -5.710 -7.545 48.574", "Ti -2.056 -1.761 48.064", "Si -0.240 -9.191 48.608", "Si -4.445 -0.860 48.547", "Si -7.531 -0.113 48.039", "Si -3.319 -8.417 48.092", "Ti -1.937 -5.592 50.855", "Ti -4.053 -9.821 50.362", "Si -4.098 -7.254 50.894", "Si 1.243 -8.979 50.807", "Si -1.828 -8.170 50.308", "Si 0.481 -6.492 50.409", "Ti -5.864 -3.684 53.062", "Ti -0.293 -7.909 52.556", "Si -0.388 -5.336 53.104", "Si -2.681 -7.026 53.033", "Si -5.769 -6.257 52.513", "Si -3.476 -4.567 52.584"], "doped": ["Si -0.005 -6.665 7.842", "Si -5.780 -5.554 8.601", "Si -5.746 -5.555 10.957", "Si -3.817 -4.444 11.745", "Si -3.790 -4.445 14.102", "Si -1.861 -3.334 14.889", "Si -1.834 -3.335 17.247", "Si -1.930 -3.331 7.842", "Si -0.005 -2.219 8.602", "Si 0.029 -2.221 10.957", "Si -5.742 -1.110 11.745", "Si -5.714 -1.111 14.102", "Si -1.861 -10.002 14.890", "Si -1.833 -10.003 17.248", "Si -3.855 -6.665 7.842", "Si -1.930 -5.553 8.601", "Si -1.896 -5.555 10.957", "Si 0.033 -4.444 11.745", "Si 0.060 -4.445 14.103", "Si -5.711 -3.334 14.890", "Si -5.683 -3.336 17.249", "Si -5.780 -3.331 7.842", "Si -3.855 -2.220 8.601", "Si -3.821 -2.221 10.957", "Si -1.892 -1.110 11.745", "Si -1.865 -1.111 14.102", "Si 1.989 -10.002 14.888", "Si 2.016 -10.004 17.245", "Si 1.920 -9.999 7.842", "Si -3.855 -8.887 8.602", "Si -3.821 -8.889 10.958", "Si -1.892 -7.778 11.746", "Si -1.865 -7.779 14.104", "Si 0.064 -6.668 14.891", "Si 0.091 -6.669 17.250", "Si -1.930 -9.999 7.842", "Si -0.005 -8.887 8.602", "Si 0.029 -8.889 10.958", "Si -5.742 -7.778 11.746", "Si -5.715 -7.779 14.103", "Si -3.786 -6.668 14.890", "Si -3.759 -6.668 17.249", "H -0.006 -6.665 6.347", "H -1.930 -3.330 6.347", "H -3.855 -6.665 6.347", "H -5.780 -3.330 6.347", "H 1.920 -9.999 6.347", "H -1.930 -9.998 6.347", "Si 0.094 -2.224 18.034", "Si 0.122 -2.225 20.392", "Si -5.649 -1.115 21.178", "Si -5.623 -1.115 23.535", "Si -1.770 -10.007 24.321", "Si -3.671 -0.005 26.679", "Si 0.183 -8.896 27.458", "Si 0.206 -8.894 29.812", "Si -5.572 -7.787 30.610", "Si 0.096 -8.894 18.034", "Si 0.125 -8.896 20.392", "Si -5.648 -7.783 21.180", "Si -5.619 -7.784 23.538", "Si -3.685 -6.677 24.317", "Si -3.651 -6.683 26.672", "Si -1.732 -5.571 27.485", "Si -1.702 -5.575 29.851", "Si 0.267 -4.472 30.564", "Si -3.755 -2.225 18.035", "Si -3.727 -2.226 20.394", "Si -1.799 -1.117 21.183", "Si -1.772 -1.119 23.543", "Si 0.156 -0.006 24.325", "Si -7.517 -0.008 26.683", "Si -3.666 -8.901 27.475", "Si -3.647 -8.903 29.837", "Si -1.715 -7.812 30.630", "Si -3.755 -8.893 18.033", "Si -3.728 -8.894 20.390", "Si -1.797 -7.784 21.172", "Si -1.769 -7.787 23.526", "Si 0.155 -6.673 24.316", "Si 0.183 -6.675 26.671", "Si -5.576 -5.573 27.430", "Si -5.537 -5.583 29.771", "Si -3.642 -4.449 30.585", "Si -5.679 -5.558 18.038", "Si -5.652 -5.559 20.397", "Si -3.723 -4.447 21.186", "Si -3.696 -4.448 23.547", "Si -1.767 -3.339 24.341", "Si -1.740 -3.341 26.705", "Si 0.186 -2.222 27.494", "Si 0.210 -2.219 29.862", "Si -5.556 -1.111 30.658", "Si -1.830 -5.557 18.036", "Si -1.803 -5.558 20.395", "Si 0.126 -4.447 21.183", "Si 0.152 -4.447 23.542", "Si -5.619 -3.335 24.330", "Si -5.593 -3.335 26.690", "Si -3.665 -2.222 27.477", "Si -3.643 -2.216 29.837", "Si -1.725 -1.094 30.637", "Si -5.558 -7.787 32.971", "Si -3.614 -6.673 33.703", "Si -3.645 -6.522 36.033", "Si -1.722 -5.479 36.973", "Si 0.365 -4.496 32.900", "Si -5.478 -3.327 33.824", "Si -5.631 -3.292 36.213", "Si -4.351 -1.990 37.751", "Si -1.695 -7.826 32.997", "Si 0.212 -6.687 33.758", "Si 0.151 -6.661 36.125", "Si -5.621 -5.551 36.888", "Si -3.593 -4.452 32.931", "Si -1.573 -3.398 33.515", "Si -1.474 -3.453 35.808", "Si 0.137 -2.184 36.892", "Si -5.548 -1.112 33.035", "Si -3.630 -0.032 33.898", "Si -3.778 0.102 36.315", "Si 0.216 -8.868 37.031", "Si -1.695 -1.105 33.006", "Si -5.551 -9.989 33.801", "Si -5.557 -9.946 36.173", "Si -3.732 -8.645 36.975", "Ti -0.641 -0.258 39.565", "Ti -2.788 -4.433 39.156", "Si -2.700 -1.881 39.569", "Si -5.216 -3.680 39.641", "Si -0.544 -2.857 39.065", "Si -5.952 -1.110 39.280", "Ti -2.675 -8.322 41.736", "Ti -6.724 -2.553 41.286", "Si -4.877 -9.976 41.847", "Si -1.380 -1.640 41.790", "Si -4.467 -0.881 41.243", "Si -0.280 -9.232 41.331", "Ti 1.141 -6.393 44.045", "Ti -2.915 -0.611 43.554", "Si -1.082 -8.041 44.082", "Si -3.373 -9.738 44.028", "Si 1.249 -8.955 43.536", "Si -4.171 -7.299 43.582", "Ti 0.276 -5.254 39.507", "Ti -1.811 -9.565 38.928", "Si -1.923 -6.886 39.565", "Si -4.207 -8.656 39.368", "Si 0.259 -7.859 39.211", "Si -4.950 -6.025 39.113", "Ti -3.584 -3.324 41.744", "Ti -5.713 -7.570 41.158", "Si -5.837 -4.989 41.864", "Si -0.433 -6.672 41.714", "Si -3.510 -5.896 41.301", "Si -1.199 -4.219 41.372", "Ti 0.185 -1.382 44.052", "Ti -1.935 -5.620 43.550", "Si -2.046 -3.036 44.093", "Si -4.340 -4.749 44.010", "Si 0.264 -3.952 43.528", "Si -5.123 -2.280 43.574", "Ti -2.773 -4.461 46.305", "Ti -4.902 -8.680 45.819", "Si -4.998 -6.113 46.359", "Si 0.410 -7.800 46.279", "Si -2.690 -7.034 45.762", "Si -0.385 -5.349 45.846", "Ti -6.690 -2.539 48.571", "Ti -1.114 -6.756 48.065", "Si -1.220 -4.185 48.607", "Si -3.500 -5.857 48.546", "Si -6.590 -5.107 48.040", "Si -4.298 -3.405 48.094", "Ti -2.907 -0.587 50.856", "Ti -5.027 -4.819 50.360", "Si -5.073 -2.251 50.892", "Si 0.274 -3.974 50.808", "Si -2.801 -3.166 50.313", "Si -0.493 -1.490 50.409", "Ti -4.902 -8.685 53.062", "Ti -1.255 -2.908 52.556", "Si -1.350 -0.335 53.104", "Si -3.643 -2.025 53.033", "Si -6.732 -1.256 52.513", "Si -2.514 -9.568 52.584", "Ti -1.809 -9.461 46.313", "Ti -5.861 -3.682 45.810", "Si -5.955 -1.109 46.362", "Si -0.544 -2.802 46.287", "Si -3.642 -2.028 45.769", "Si -1.345 -0.347 45.847", "Ti -5.728 -7.539 48.573", "Ti -2.077 -1.754 48.068", "Si -0.259 -9.185 48.610", "Si -4.465 -0.854 48.547", "Si -7.553 -0.109 48.043", "Si -3.340 -8.408 48.097", "Ti -1.945 -5.590 50.854", "Ti -4.062 -9.818 50.367", "Si -4.106 -7.250 50.893", "Si 1.235 -8.976 50.805", "Si -1.838 -8.167 50.311", "Si 0.470 -6.487 50.411", "Ti -5.864 -3.684 53.062", "Ti -0.293 -7.909 52.556", "Si -0.388 -5.336 53.104", "Si -2.681 -7.026 53.033", "Si -5.769 -6.257 52.513", "Si -3.476 -4.567 52.584", "F -2.863 -2.574 35.962"]}, "notes_on_the_results": {"warnings": ["At the interface r²SCAN puts F 0.13 eV lower in place of Si, so the main values aren't those of its lowest site.", "Inside C54-TiSi₂, r²SCAN puts F 0.16 eV lower in place of Si, so the main value from there isn't counted from its lowest site."]}, "run_times": ["r²SCAN relaxation in our DFT code, 49 runs (210 to 211 atoms): 224 to 1,415 s each on 16 vCPUs (AMD EPYC, Intel Xeon).", "search of the dopant's sites with the learned potential PET-MAD (210 atoms): 949 s on 16 vCPUs (Intel Xeon).", "r²SCAN single point in our DFT code, 28 runs (2 to 211 atoms): 3 to 661 s each on 16 vCPUs (AMD EPYC, Intel Xeon).", "HSE06 single point in our DFT code, 6 runs (210 to 211 atoms): 381 to 676 s each on 60 vCPUs (Intel Xeon).", "HSE06 single point in our DFT code, 6 runs (210 to 211 atoms): 208 to 363 s each on 32 vCPUs (AMD EPYC).", "HSE06 single point in our DFT code (2 atoms): 7 s on 16 vCPUs (AMD EPYC).", "r²SCAN relaxation in our DFT code, 4 runs (630 to 631 atoms): 1,044 to 1,731 s each on 60 vCPUs (Intel Xeon).", "r²SCAN single point in our DFT code, 4 runs (630 to 631 atoms): 330 to 1,015 s each on 60 vCPUs (AMD EPYC, Intel Xeon).", "run in our DFT code that needed a larger machine, 3 runs (631 atoms): 1,000 to 1,761 s each on 60 vCPUs (Intel Xeon).", "r²SCAN band edges of a bulk crystal in our DFT code, 2 runs (2 atoms): 5 s each on 16 vCPUs (AMD EPYC).", "HSE06 band edges of a bulk crystal in our DFT code (2 atoms): 7 s on 16 vCPUs (AMD EPYC)."]}